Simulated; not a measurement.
{"formula": "Ba2Y(CO3)2F3", "space_group": "Pbcn", "property": "shifts of the vibrations at Γ with pressure", "method": {"name": "harmonic modes at Γ, from force constants by perturbation theory in r²SCAN, in cells with 2% less and more volume, with the shape and atoms relaxed", "program": "The DFT code, with our own scripts for the modes and their slopes", "known_error": "In our tests on 14 insulators without moments, half of 62 measured slopes, all under 10 cm⁻¹ per GPa, were met within 0.4, and nine in ten within 1.1."}, "notes": ["A Grüneisen parameter is −d ln ν/d ln V, and a slope is that times the frequency over the bulk modulus, both at zero pressure and 0 K.", "In our tests, two codes' Grüneisen parameters differed by up to 0.15 for lines above 170 cm⁻¹, and mostly by up to 0.4 for those from 90 to 150, and none under 90 was compared. For a line near 90 cm⁻¹ that pressure softens fast, they were −5.9 and −4.4.", "Polar modes are taken at their transverse frequencies.", "The remaining notes are on the crystal's structure and ground state.", "The gap in r²SCAN is typically 20 to 30% too narrow, by our tests."], "values": {"highest_mode_slope_cm-1_per_GPa": 6.4, "highest_mode_gruneisen_parameter": 0.3, "least_gruneisen_parameter_of_modes_from_50_cm-1": -0.7, "modes": [{"frequency_cm-1": 57, "symmetry": "B1g", "allowed_in": "Raman", "gruneisen_parameter": 0.3, "slope_cm-1_per_GPa": 0.3, "kinetic_energy_and_motion": "Ba 44%, Y 23%, O 20%"}, {"frequency_cm-1": 65, "symmetry": "Ag", "allowed_in": "Raman", "gruneisen_parameter": 0.6, "slope_cm-1_per_GPa": 0.6, "kinetic_energy_and_motion": "Ba 44%, Y 23%, O 20%"}, {"frequency_cm-1": 68, "symmetry": "B3u", "allowed_in": "infrared", "gruneisen_parameter": 1.4, "slope_cm-1_per_GPa": 1.2, "kinetic_energy_and_motion": "Ba 63%, Y 16%"}, {"frequency_cm-1": 69, "symmetry": "Au", "allowed_in": "neither Raman nor infrared", "gruneisen_parameter": 1.7, "slope_cm-1_per_GPa": 1.6, "kinetic_energy_and_motion": "Ba 85%"}, {"frequency_cm-1": 71, "symmetry": "B3g", "allowed_in": "Raman", "gruneisen_parameter": -0.7, "slope_cm-1_per_GPa": -0.6, "kinetic_energy_and_motion": "Ba 58%, O 24%"}, {"frequency_cm-1": 73, "symmetry": "B1u", "allowed_in": "infrared", "gruneisen_parameter": 0.8, "slope_cm-1_per_GPa": 0.8, "kinetic_energy_and_motion": "Ba 81%"}, {"frequency_cm-1": 80, "symmetry": "Au", "allowed_in": "neither Raman nor infrared", "gruneisen_parameter": 0.7, "slope_cm-1_per_GPa": 0.7, "kinetic_energy_and_motion": "Ba 59%, Y 19%"}, {"frequency_cm-1": 82, "symmetry": "B3g", "allowed_in": "Raman", "gruneisen_parameter": 2.9, "slope_cm-1_per_GPa": 3.2, "kinetic_energy_and_motion": "Ba 77%"}, {"frequency_cm-1": 85, "symmetry": "B1g", "allowed_in": "Raman", "gruneisen_parameter": 1.3, "slope_cm-1_per_GPa": 1.5, "kinetic_energy_and_motion": "Ba 35%, O 27%, Y 17%"}, {"frequency_cm-1": 86, "symmetry": "Ag", "allowed_in": "Raman", "gruneisen_parameter": 2.2, "slope_cm-1_per_GPa": 2.5, "kinetic_energy_and_motion": "Ba 94%"}, {"frequency_cm-1": 88, "symmetry": "B1u", "allowed_in": "infrared", "gruneisen_parameter": 0.5, "slope_cm-1_per_GPa": 0.5, "kinetic_energy_and_motion": "Ba 58%, O 19%"}, {"frequency_cm-1": 93, "symmetry": "B2g", "allowed_in": "Raman", "gruneisen_parameter": 0.9, "slope_cm-1_per_GPa": 1.1, "kinetic_energy_and_motion": "Ba 45%, Y 26%, O 21%"}, {"frequency_cm-1": 94, "symmetry": "B3u", "allowed_in": "infrared", "gruneisen_parameter": 1.3, "slope_cm-1_per_GPa": 1.6, "kinetic_energy_and_motion": "Ba 44%, O 26%"}, {"frequency_cm-1": 95, "symmetry": "B1u", "allowed_in": "infrared", "gruneisen_parameter": 2.4, "slope_cm-1_per_GPa": 3.1, "kinetic_energy_and_motion": "Ba 48%, O 28%, F 18%"}, {"frequency_cm-1": 98, "symmetry": "B1g", "allowed_in": "Raman", "gruneisen_parameter": 1.7, "slope_cm-1_per_GPa": 2.3, "kinetic_energy_and_motion": "Ba 85%"}, {"frequency_cm-1": 100, "symmetry": "B3g", "allowed_in": "Raman", "gruneisen_parameter": 2.1, "slope_cm-1_per_GPa": 2.9, "kinetic_energy_and_motion": "Ba 78%"}, {"frequency_cm-1": 100, "symmetry": "B2u", "allowed_in": "infrared", "gruneisen_parameter": 2.3, "slope_cm-1_per_GPa": 3.1, "kinetic_energy_and_motion": "Ba 97%"}, {"frequency_cm-1": 103, "symmetry": "Ag", "allowed_in": "Raman", "gruneisen_parameter": 1.5, "slope_cm-1_per_GPa": 2.2, "kinetic_energy_and_motion": "Ba 78%"}, {"frequency_cm-1": 103, "symmetry": "B3u", "allowed_in": "infrared", "gruneisen_parameter": 1.5, "slope_cm-1_per_GPa": 2.0, "kinetic_energy_and_motion": "Ba 94%"}, {"frequency_cm-1": 104, "symmetry": "Au", "allowed_in": "neither Raman nor infrared", "gruneisen_parameter": 1.5, "slope_cm-1_per_GPa": 2.1, "kinetic_energy_and_motion": "Ba 83%"}, {"frequency_cm-1": 107, "symmetry": "B2g", "allowed_in": "Raman", "gruneisen_parameter": 1.8, "slope_cm-1_per_GPa": 2.5, "kinetic_energy_and_motion": "Ba 86%"}, {"frequency_cm-1": 110, "symmetry": "B3g", "allowed_in": "Raman", "gruneisen_parameter": 1.4, "slope_cm-1_per_GPa": 2.1, "kinetic_energy_and_motion": "Ba 58%, O 20%"}, {"frequency_cm-1": 111, "symmetry": "B1g", "allowed_in": "Raman", "gruneisen_parameter": 1.8, "slope_cm-1_per_GPa": 2.7, "kinetic_energy_and_motion": "Ba 82%"}, {"frequency_cm-1": 115, "symmetry": "B2g", "allowed_in": "Raman", "gruneisen_parameter": 1.5, "slope_cm-1_per_GPa": 2.4, "kinetic_energy_and_motion": "Ba 94%"}, {"frequency_cm-1": 119, "symmetry": "B2u", "allowed_in": "infrared", "gruneisen_parameter": 2.4, "slope_cm-1_per_GPa": 3.9, "kinetic_energy_and_motion": "Ba 46%, O 30%"}, {"frequency_cm-1": 122, "symmetry": "Ag", "allowed_in": "Raman", "gruneisen_parameter": 2.3, "slope_cm-1_per_GPa": 3.8, "kinetic_energy_and_motion": "Ba 50%, O 31%"}, {"frequency_cm-1": 126, "symmetry": "Au", "allowed_in": "neither Raman nor infrared", "gruneisen_parameter": 2.0, "slope_cm-1_per_GPa": 3.4, "kinetic_energy_and_motion": "O 52%, Ba 32%"}, {"frequency_cm-1": 131, "symmetry": "B2u", "allowed_in": "infrared", "gruneisen_parameter": 2.1, "slope_cm-1_per_GPa": 3.8, "kinetic_energy_and_motion": "Ba 53%, O 36%"}, {"frequency_cm-1": 134, "symmetry": "B2g", "allowed_in": "Raman", "gruneisen_parameter": 2.3, "slope_cm-1_per_GPa": 4.1, "kinetic_energy_and_motion": "Ba 56%, O 35%"}, {"frequency_cm-1": 136, "symmetry": "B3g", "allowed_in": "Raman", "gruneisen_parameter": 1.3, "slope_cm-1_per_GPa": 2.4, "kinetic_energy_and_motion": "Y 56%, O 22%"}, {"frequency_cm-1": 138, "symmetry": "B3u", "allowed_in": "infrared", "gruneisen_parameter": 1.0, "slope_cm-1_per_GPa": 1.9, "kinetic_energy_and_motion": "O 53%, F 20%"}, {"frequency_cm-1": 139, "symmetry": "B1g", "allowed_in": "Raman", "gruneisen_parameter": 0.9, "slope_cm-1_per_GPa": 1.7, "kinetic_energy_and_motion": "O 56%, Y 17%"}, {"frequency_cm-1": 147, "symmetry": "Ag", "allowed_in": "Raman", "gruneisen_parameter": 2.9, "slope_cm-1_per_GPa": 5.7, "kinetic_energy_and_motion": "O 72%"}, {"frequency_cm-1": 148, "symmetry": "B3u", "allowed_in": "infrared", "gruneisen_parameter": 2.9, "slope_cm-1_per_GPa": 5.8, "kinetic_energy_and_motion": "O 60%, F 26%; shifts CO₃ groups"}, {"frequency_cm-1": 153, "symmetry": "B1g", "allowed_in": "Raman", "gruneisen_parameter": 2.4, "slope_cm-1_per_GPa": 5.0, "kinetic_energy_and_motion": "O 45%, F 38%"}, {"frequency_cm-1": 156, "symmetry": "B1u", "allowed_in": "infrared", "gruneisen_parameter": 2.8, "slope_cm-1_per_GPa": 5.9, "kinetic_energy_and_motion": "O 43%, Ba 32%"}, {"frequency_cm-1": 158, "symmetry": "B1g", "allowed_in": "Raman", "gruneisen_parameter": 1.4, "slope_cm-1_per_GPa": 2.9, "kinetic_energy_and_motion": "Y 32%, F 27%, Ba 21%"}, {"frequency_cm-1": 159, "symmetry": "B2u", "allowed_in": "infrared", "gruneisen_parameter": 2.0, "slope_cm-1_per_GPa": 4.2, "kinetic_energy_and_motion": "Ba 37%, O 35%, F 21%"}, {"frequency_cm-1": 161, "symmetry": "B1u", "allowed_in": "infrared", "gruneisen_parameter": 1.2, "slope_cm-1_per_GPa": 2.7, "kinetic_energy_and_motion": "Y 40%, O 26%, F 19%"}, {"frequency_cm-1": 161, "symmetry": "Au", "allowed_in": "neither Raman nor infrared", "gruneisen_parameter": 2.3, "slope_cm-1_per_GPa": 4.9, "kinetic_energy_and_motion": "O 56%, Ba 28%"}, {"frequency_cm-1": 162, "symmetry": "B3u", "allowed_in": "infrared", "gruneisen_parameter": 1.0, "slope_cm-1_per_GPa": 2.2, "kinetic_energy_and_motion": "Y 43%, F 27%, Ba 24%"}, {"frequency_cm-1": 162, "symmetry": "B2g", "allowed_in": "Raman", "gruneisen_parameter": 2.2, "slope_cm-1_per_GPa": 4.9, "kinetic_energy_and_motion": "O 76%"}, {"frequency_cm-1": 166, "symmetry": "B3g", "allowed_in": "Raman", "gruneisen_parameter": 2.2, "slope_cm-1_per_GPa": 4.9, "kinetic_energy_and_motion": "O 57%, F 16%; shifts CO₃ groups"}, {"frequency_cm-1": 167, "symmetry": "B2u", "allowed_in": "infrared", "gruneisen_parameter": 1.9, "slope_cm-1_per_GPa": 4.3, "kinetic_energy_and_motion": "O 60%, F 18%"}, {"frequency_cm-1": 169, "symmetry": "B3g", "allowed_in": "Raman", "gruneisen_parameter": 1.8, "slope_cm-1_per_GPa": 4.2, "kinetic_energy_and_motion": "O 51%, Y 22%"}, {"frequency_cm-1": 171, "symmetry": "Ag", "allowed_in": "Raman", "gruneisen_parameter": 1.8, "slope_cm-1_per_GPa": 4.2, "kinetic_energy_and_motion": "O 50%, F 19%, Ba 18%"}, {"frequency_cm-1": 171, "symmetry": "B1u", "allowed_in": "infrared", "gruneisen_parameter": 2.17, "slope_cm-1_per_GPa": 5.0, "kinetic_energy_and_motion": "O 54%"}, {"frequency_cm-1": 182, "symmetry": "Au", "allowed_in": "neither Raman nor infrared", "gruneisen_parameter": 1.84, "slope_cm-1_per_GPa": 4.5, "kinetic_energy_and_motion": "F 48%, O 46%"}, {"frequency_cm-1": 184, "symmetry": "B2g", "allowed_in": "Raman", "gruneisen_parameter": 2.17, "slope_cm-1_per_GPa": 5.4, "kinetic_energy_and_motion": "O 66%, F 26%"}, {"frequency_cm-1": 187, "symmetry": "B2u", "allowed_in": "infrared", "gruneisen_parameter": 1.75, "slope_cm-1_per_GPa": 4.4, "kinetic_energy_and_motion": "O 75%; shifts CO₃ groups"}, {"frequency_cm-1": 188, "symmetry": "B1g", "allowed_in": "Raman", "gruneisen_parameter": 1.86, "slope_cm-1_per_GPa": 4.7, "kinetic_energy_and_motion": "F 43%, O 37%"}, {"frequency_cm-1": 189, "symmetry": "B3u", "allowed_in": "infrared", "gruneisen_parameter": 2.1, "slope_cm-1_per_GPa": 5.3, "kinetic_energy_and_motion": "O 46%, F 37%"}, {"frequency_cm-1": 190, "symmetry": "Ag", "allowed_in": "Raman", "gruneisen_parameter": 1.9, "slope_cm-1_per_GPa": 4.9, "kinetic_energy_and_motion": "O 73%; shifts CO₃ groups"}, {"frequency_cm-1": 195, "symmetry": "B1u", "allowed_in": "infrared", "gruneisen_parameter": 1.91, "slope_cm-1_per_GPa": 5.0, "kinetic_energy_and_motion": "F 63%, O 28%"}, {"frequency_cm-1": 200, "symmetry": "B3g", "allowed_in": "Raman", "gruneisen_parameter": 1.99, "slope_cm-1_per_GPa": 5.4, "kinetic_energy_and_motion": "F 64%, O 28%"}, {"frequency_cm-1": 206, "symmetry": "B2g", "allowed_in": "Raman", "gruneisen_parameter": 1.35, "slope_cm-1_per_GPa": 3.8, "kinetic_energy_and_motion": "F 43%, O 36%"}, {"frequency_cm-1": 207, "symmetry": "B3g", "allowed_in": "Raman", "gruneisen_parameter": 1.99, "slope_cm-1_per_GPa": 5.6, "kinetic_energy_and_motion": "F 63%, O 19%"}, {"frequency_cm-1": 208, "symmetry": "Au", "allowed_in": "neither Raman nor infrared", "gruneisen_parameter": 1.76, "slope_cm-1_per_GPa": 5.0, "kinetic_energy_and_motion": "O 45%, F 33%"}, {"frequency_cm-1": 210, "symmetry": "B1u", "allowed_in": "infrared", "gruneisen_parameter": 1.97, "slope_cm-1_per_GPa": 5.6, "kinetic_energy_and_motion": "F 51%, O 23%, Y 20%"}, {"frequency_cm-1": 214, "symmetry": "Ag", "allowed_in": "Raman", "gruneisen_parameter": 2.39, "slope_cm-1_per_GPa": 6.9, "kinetic_energy_and_motion": "O 60%, F 26%"}, {"frequency_cm-1": 215, "symmetry": "B2u", "allowed_in": "infrared", "gruneisen_parameter": 2.26, "slope_cm-1_per_GPa": 6.6, "kinetic_energy_and_motion": "O 57%, Y 26%"}, {"frequency_cm-1": 217, "symmetry": "Au", "allowed_in": "neither Raman nor infrared", "gruneisen_parameter": 2.13, "slope_cm-1_per_GPa": 6.3, "kinetic_energy_and_motion": "O 55%, F 38%"}, {"frequency_cm-1": 219, "symmetry": "B1g", "allowed_in": "Raman", "gruneisen_parameter": 1.79, "slope_cm-1_per_GPa": 5.3, "kinetic_energy_and_motion": "O 47%, F 24%, Y 21%"}, {"frequency_cm-1": 220, "symmetry": "B3u", "allowed_in": "infrared", "gruneisen_parameter": 1.61, "slope_cm-1_per_GPa": 4.8, "kinetic_energy_and_motion": "F 84%"}, {"frequency_cm-1": 220, "symmetry": "B3u", "allowed_in": "infrared", "gruneisen_parameter": 1.7, "slope_cm-1_per_GPa": 5.1, "kinetic_energy_and_motion": "O 37%, Y 33%, F 22%"}, {"frequency_cm-1": 223, "symmetry": "B2g", "allowed_in": "Raman", "gruneisen_parameter": 1.94, "slope_cm-1_per_GPa": 5.8, "kinetic_energy_and_motion": "O 48%, F 46%"}, {"frequency_cm-1": 227, "symmetry": "B1u", "allowed_in": "infrared", "gruneisen_parameter": 1.58, "slope_cm-1_per_GPa": 4.8, "kinetic_energy_and_motion": "F 46%, O 34%"}, {"frequency_cm-1": 228, "symmetry": "B2u", "allowed_in": "infrared", "gruneisen_parameter": 1.37, "slope_cm-1_per_GPa": 4.2, "kinetic_energy_and_motion": "F 70%"}, {"frequency_cm-1": 229, "symmetry": "Ag", "allowed_in": "Raman", "gruneisen_parameter": 1.83, "slope_cm-1_per_GPa": 5.7, "kinetic_energy_and_motion": "F 62%, O 25%"}, {"frequency_cm-1": 231, "symmetry": "B1g", "allowed_in": "Raman", "gruneisen_parameter": 1.78, "slope_cm-1_per_GPa": 5.5, "kinetic_energy_and_motion": "F 45%, O 45%"}, {"frequency_cm-1": 232, "symmetry": "B3g", "allowed_in": "Raman", "gruneisen_parameter": 1.21, "slope_cm-1_per_GPa": 3.8, "kinetic_energy_and_motion": "F 52%, O 41%"}, {"frequency_cm-1": 234, "symmetry": "Ag", "allowed_in": "Raman", "gruneisen_parameter": 1.19, "slope_cm-1_per_GPa": 3.8, "kinetic_energy_and_motion": "F 71%, Y 26%"}, {"frequency_cm-1": 235, "symmetry": "B3u", "allowed_in": "infrared", "gruneisen_parameter": 2.37, "slope_cm-1_per_GPa": 7.5, "kinetic_energy_and_motion": "O 67%, F 20%; turns CO₃ groups"}, {"frequency_cm-1": 239, "symmetry": "B2g", "allowed_in": "Raman", "gruneisen_parameter": 0.91, "slope_cm-1_per_GPa": 2.9, "kinetic_energy_and_motion": "F 52%, O 35%"}, {"frequency_cm-1": 239, "symmetry": "B3g", "allowed_in": "Raman", "gruneisen_parameter": 1.61, "slope_cm-1_per_GPa": 5.2, "kinetic_energy_and_motion": "O 54%, F 38%"}, {"frequency_cm-1": 240, "symmetry": "B1g", "allowed_in": "Raman", "gruneisen_parameter": 1.85, "slope_cm-1_per_GPa": 6.0, "kinetic_energy_and_motion": "F 42%, Y 28%, O 26%"}, {"frequency_cm-1": 243, "symmetry": "B1u", "allowed_in": "infrared", "gruneisen_parameter": 1.57, "slope_cm-1_per_GPa": 5.2, "kinetic_energy_and_motion": "O 65%, F 28%"}, {"frequency_cm-1": 247, "symmetry": "Au", "allowed_in": "neither Raman nor infrared", "gruneisen_parameter": 1.16, "slope_cm-1_per_GPa": 3.9, "kinetic_energy_and_motion": "O 69%, F 18%"}, {"frequency_cm-1": 248, "symmetry": "Au", "allowed_in": "neither Raman nor infrared", "gruneisen_parameter": 1.38, "slope_cm-1_per_GPa": 4.6, "kinetic_energy_and_motion": "O 53%, Y 22%, F 21%"}, {"frequency_cm-1": 250, "symmetry": "B2g", "allowed_in": "Raman", "gruneisen_parameter": 1.89, "slope_cm-1_per_GPa": 6.4, "kinetic_energy_and_motion": "O 77%"}, {"frequency_cm-1": 251, "symmetry": "B3u", "allowed_in": "infrared", "gruneisen_parameter": 0.44, "slope_cm-1_per_GPa": 1.5, "kinetic_energy_and_motion": "O 45%, F 42%"}, {"frequency_cm-1": 255, "symmetry": "B1g", "allowed_in": "Raman", "gruneisen_parameter": 0.46, "slope_cm-1_per_GPa": 1.6, "kinetic_energy_and_motion": "F 50%, O 44%"}, {"frequency_cm-1": 258, "symmetry": "B1u", "allowed_in": "infrared", "gruneisen_parameter": 0.97, "slope_cm-1_per_GPa": 3.4, "kinetic_energy_and_motion": "F 43%, O 39%, Y 16%"}, {"frequency_cm-1": 259, "symmetry": "B3g", "allowed_in": "Raman", "gruneisen_parameter": 1.28, "slope_cm-1_per_GPa": 4.5, "kinetic_energy_and_motion": "O 81%; turns CO₃ groups"}, {"frequency_cm-1": 262, "symmetry": "Ag", "allowed_in": "Raman", "gruneisen_parameter": 1.24, "slope_cm-1_per_GPa": 4.4, "kinetic_energy_and_motion": "O 51%, F 47%"}, {"frequency_cm-1": 263, "symmetry": "B1u", "allowed_in": "infrared", "gruneisen_parameter": 0.97, "slope_cm-1_per_GPa": 3.4, "kinetic_energy_and_motion": "O 82%; turns CO₃ groups"}, {"frequency_cm-1": 263, "symmetry": "B2u", "allowed_in": "infrared", "gruneisen_parameter": 1.36, "slope_cm-1_per_GPa": 4.8, "kinetic_energy_and_motion": "O 55%, F 42%"}, {"frequency_cm-1": 264, "symmetry": "B3g", "allowed_in": "Raman", "gruneisen_parameter": 0.88, "slope_cm-1_per_GPa": 3.1, "kinetic_energy_and_motion": "O 59%, F 33%"}, {"frequency_cm-1": 264, "symmetry": "Au", "allowed_in": "neither Raman nor infrared", "gruneisen_parameter": 1.3, "slope_cm-1_per_GPa": 4.7, "kinetic_energy_and_motion": "F 44%, O 38%"}, {"frequency_cm-1": 270, "symmetry": "B3u", "allowed_in": "infrared", "gruneisen_parameter": 1.57, "slope_cm-1_per_GPa": 5.7, "kinetic_energy_and_motion": "O 61%, F 22%"}, {"frequency_cm-1": 271, "symmetry": "B2u", "allowed_in": "infrared", "gruneisen_parameter": 1.3, "slope_cm-1_per_GPa": 4.8, "kinetic_energy_and_motion": "F 59%, O 33%"}, {"frequency_cm-1": 271, "symmetry": "B1g", "allowed_in": "Raman", "gruneisen_parameter": 1.46, "slope_cm-1_per_GPa": 5.3, "kinetic_energy_and_motion": "O 88%; turns CO₃ groups"}, {"frequency_cm-1": 272, "symmetry": "B1u", "allowed_in": "infrared", "gruneisen_parameter": 1.09, "slope_cm-1_per_GPa": 4.0, "kinetic_energy_and_motion": "F 44%, O 35%, Y 18%"}, {"frequency_cm-1": 273, "symmetry": "B2g", "allowed_in": "Raman", "gruneisen_parameter": 1.29, "slope_cm-1_per_GPa": 4.8, "kinetic_energy_and_motion": "O 52%, F 32%"}, {"frequency_cm-1": 276, "symmetry": "Au", "allowed_in": "neither Raman nor infrared", "gruneisen_parameter": 1.35, "slope_cm-1_per_GPa": 5.0, "kinetic_energy_and_motion": "F 75%, O 22%; stretches Y–F"}, {"frequency_cm-1": 277, "symmetry": "B3u", "allowed_in": "infrared", "gruneisen_parameter": 1.4, "slope_cm-1_per_GPa": 5.2, "kinetic_energy_and_motion": "O 46%, F 34%"}, {"frequency_cm-1": 279, "symmetry": "B1g", "allowed_in": "Raman", "gruneisen_parameter": 1.52, "slope_cm-1_per_GPa": 5.8, "kinetic_energy_and_motion": "O 54%, F 29%; shifts CO₃ groups"}, {"frequency_cm-1": 282, "symmetry": "B2g", "allowed_in": "Raman", "gruneisen_parameter": 1.07, "slope_cm-1_per_GPa": 4.1, "kinetic_energy_and_motion": "O 38%, F 29%, Y 26%"}, {"frequency_cm-1": 282, "symmetry": "Ag", "allowed_in": "Raman", "gruneisen_parameter": 1.66, "slope_cm-1_per_GPa": 6.3, "kinetic_energy_and_motion": "O 53%, F 34%"}, {"frequency_cm-1": 283, "symmetry": "B2u", "allowed_in": "infrared", "gruneisen_parameter": 1.52, "slope_cm-1_per_GPa": 5.8, "kinetic_energy_and_motion": "F 52%, O 37%; stretches Y–F"}, {"frequency_cm-1": 284, "symmetry": "Au", "allowed_in": "neither Raman nor infrared", "gruneisen_parameter": 1.48, "slope_cm-1_per_GPa": 5.7, "kinetic_energy_and_motion": "O 47%, F 34%"}, {"frequency_cm-1": 287, "symmetry": "B2g", "allowed_in": "Raman", "gruneisen_parameter": 1.4, "slope_cm-1_per_GPa": 5.4, "kinetic_energy_and_motion": "F 71%, O 22%; stretches Y–F"}, {"frequency_cm-1": 290, "symmetry": "B3g", "allowed_in": "Raman", "gruneisen_parameter": 1.23, "slope_cm-1_per_GPa": 4.8, "kinetic_energy_and_motion": "O 48%, Y 27%, F 22%"}, {"frequency_cm-1": 291, "symmetry": "B3u", "allowed_in": "infrared", "gruneisen_parameter": 0.85, "slope_cm-1_per_GPa": 3.3, "kinetic_energy_and_motion": "F 60%, O 24%, Y 15%; stretches Y–F"}, {"frequency_cm-1": 298, "symmetry": "Ag", "allowed_in": "Raman", "gruneisen_parameter": 1.0, "slope_cm-1_per_GPa": 4.0, "kinetic_energy_and_motion": "O 77%, F 20%; turns CO₃ groups"}, {"frequency_cm-1": 302, "symmetry": "B1u", "allowed_in": "infrared", "gruneisen_parameter": 0.81, "slope_cm-1_per_GPa": 3.3, "kinetic_energy_and_motion": "F 79%; stretches Y–F"}, {"frequency_cm-1": 303, "symmetry": "B2u", "allowed_in": "infrared", "gruneisen_parameter": 1.26, "slope_cm-1_per_GPa": 5.1, "kinetic_energy_and_motion": "O 80%; turns CO₃ groups"}, {"frequency_cm-1": 303, "symmetry": "B1g", "allowed_in": "Raman", "gruneisen_parameter": 0.75, "slope_cm-1_per_GPa": 3.1, "kinetic_energy_and_motion": "F 69%, Y 20%; stretches Y–F"}, {"frequency_cm-1": 307, "symmetry": "B3g", "allowed_in": "Raman", "gruneisen_parameter": 0.9, "slope_cm-1_per_GPa": 3.7, "kinetic_energy_and_motion": "F 75%"}, {"frequency_cm-1": 323, "symmetry": "B1g", "allowed_in": "Raman", "gruneisen_parameter": 1.15, "slope_cm-1_per_GPa": 5.0, "kinetic_energy_and_motion": "F 82%"}, {"frequency_cm-1": 335, "symmetry": "Ag", "allowed_in": "Raman", "gruneisen_parameter": 0.71, "slope_cm-1_per_GPa": 3.2, "kinetic_energy_and_motion": "F 87%; stretches Y–F"}, {"frequency_cm-1": 337, "symmetry": "B3u", "allowed_in": "infrared", "gruneisen_parameter": 1.12, "slope_cm-1_per_GPa": 5.1, "kinetic_energy_and_motion": "F 70%, O 27%"}, {"frequency_cm-1": 343, "symmetry": "B2g", "allowed_in": "Raman", "gruneisen_parameter": 0.76, "slope_cm-1_per_GPa": 3.5, "kinetic_energy_and_motion": "F 70%, O 22%; stretches Y–F"}, {"frequency_cm-1": 343, "symmetry": "B3g", "allowed_in": "Raman", "gruneisen_parameter": 0.88, "slope_cm-1_per_GPa": 4.1, "kinetic_energy_and_motion": "F 63%, Y 21%"}, {"frequency_cm-1": 344, "symmetry": "Au", "allowed_in": "neither Raman nor infrared", "gruneisen_parameter": 0.78, "slope_cm-1_per_GPa": 3.6, "kinetic_energy_and_motion": "F 68%, O 25%; stretches Y–F"}, {"frequency_cm-1": 347, "symmetry": "B2u", "allowed_in": "infrared", "gruneisen_parameter": 0.63, "slope_cm-1_per_GPa": 3.0, "kinetic_energy_and_motion": "F 87%; stretches Y–F"}, {"frequency_cm-1": 353, "symmetry": "B1u", "allowed_in": "infrared", "gruneisen_parameter": 1.19, "slope_cm-1_per_GPa": 5.7, "kinetic_energy_and_motion": "F 55%, O 27%"}, {"frequency_cm-1": 695, "symmetry": "Ag", "allowed_in": "Raman", "gruneisen_parameter": 0.25, "slope_cm-1_per_GPa": 2.3, "kinetic_energy_and_motion": "O 94%; bends CO₃ groups"}, {"frequency_cm-1": 695, "symmetry": "B2u", "allowed_in": "infrared", "gruneisen_parameter": 0.26, "slope_cm-1_per_GPa": 2.5, "kinetic_energy_and_motion": "O 94%; bends CO₃ groups"}, {"frequency_cm-1": 697, "symmetry": "Au", "allowed_in": "neither Raman nor infrared", "gruneisen_parameter": 0.25, "slope_cm-1_per_GPa": 2.4, "kinetic_energy_and_motion": "O 94%; bends CO₃ groups"}, {"frequency_cm-1": 699, "symmetry": "B2g", "allowed_in": "Raman", "gruneisen_parameter": 0.25, "slope_cm-1_per_GPa": 2.4, "kinetic_energy_and_motion": "O 93%; bends CO₃ groups"}, {"frequency_cm-1": 699, "symmetry": "B1u", "allowed_in": "infrared", "gruneisen_parameter": 0.26, "slope_cm-1_per_GPa": 2.5, "kinetic_energy_and_motion": "O 93%; bends CO₃ groups"}, {"frequency_cm-1": 699, "symmetry": "B1g", "allowed_in": "Raman", "gruneisen_parameter": 0.26, "slope_cm-1_per_GPa": 2.4, "kinetic_energy_and_motion": "O 93%; bends CO₃ groups"}, {"frequency_cm-1": 699, "symmetry": "B3u", "allowed_in": "infrared", "gruneisen_parameter": 0.26, "slope_cm-1_per_GPa": 2.4, "kinetic_energy_and_motion": "O 93%; bends CO₃ groups"}, {"frequency_cm-1": 700, "symmetry": "B3g", "allowed_in": "Raman", "gruneisen_parameter": 0.27, "slope_cm-1_per_GPa": 2.5, "kinetic_energy_and_motion": "O 94%; bends CO₃ groups"}, {"frequency_cm-1": 715, "symmetry": "B3u", "allowed_in": "infrared", "gruneisen_parameter": 0.2, "slope_cm-1_per_GPa": 1.9, "kinetic_energy_and_motion": "O 91%; bends CO₃ groups"}, {"frequency_cm-1": 716, "symmetry": "B1g", "allowed_in": "Raman", "gruneisen_parameter": 0.2, "slope_cm-1_per_GPa": 1.9, "kinetic_energy_and_motion": "O 91%; bends CO₃ groups"}, {"frequency_cm-1": 720, "symmetry": "B3g", "allowed_in": "Raman", "gruneisen_parameter": 0.21, "slope_cm-1_per_GPa": 2.1, "kinetic_energy_and_motion": "O 91%; bends CO₃ groups"}, {"frequency_cm-1": 721, "symmetry": "B1u", "allowed_in": "infrared", "gruneisen_parameter": 0.21, "slope_cm-1_per_GPa": 2.0, "kinetic_energy_and_motion": "O 91%; bends CO₃ groups"}, {"frequency_cm-1": 723, "symmetry": "B2g", "allowed_in": "Raman", "gruneisen_parameter": 0.23, "slope_cm-1_per_GPa": 2.3, "kinetic_energy_and_motion": "O 93%; bends CO₃ groups"}, {"frequency_cm-1": 724, "symmetry": "Au", "allowed_in": "neither Raman nor infrared", "gruneisen_parameter": 0.24, "slope_cm-1_per_GPa": 2.3, "kinetic_energy_and_motion": "O 93%; bends CO₃ groups"}, {"frequency_cm-1": 732, "symmetry": "Ag", "allowed_in": "Raman", "gruneisen_parameter": 0.23, "slope_cm-1_per_GPa": 2.2, "kinetic_energy_and_motion": "O 91%; bends CO₃ groups"}, {"frequency_cm-1": 733, "symmetry": "B2u", "allowed_in": "infrared", "gruneisen_parameter": 0.23, "slope_cm-1_per_GPa": 2.2, "kinetic_energy_and_motion": "O 91%; bends CO₃ groups"}, {"frequency_cm-1": 845, "symmetry": "B1u", "allowed_in": "infrared", "gruneisen_parameter": -0.04, "slope_cm-1_per_GPa": -0.5, "kinetic_energy_and_motion": "C 79%, O 21%; bends CO₃ groups"}, {"frequency_cm-1": 845, "symmetry": "B3g", "allowed_in": "Raman", "gruneisen_parameter": -0.04, "slope_cm-1_per_GPa": -0.5, "kinetic_energy_and_motion": "C 79%, O 21%; bends CO₃ groups"}, {"frequency_cm-1": 846, "symmetry": "Ag", "allowed_in": "Raman", "gruneisen_parameter": -0.05, "slope_cm-1_per_GPa": -0.5, "kinetic_energy_and_motion": "C 79%, O 21%; bends CO₃ groups"}, {"frequency_cm-1": 847, "symmetry": "B2u", "allowed_in": "infrared", "gruneisen_parameter": -0.04, "slope_cm-1_per_GPa": -0.5, "kinetic_energy_and_motion": "C 79%, O 21%; bends CO₃ groups"}, {"frequency_cm-1": 851, "symmetry": "B3u", "allowed_in": "infrared", "gruneisen_parameter": -0.02, "slope_cm-1_per_GPa": -0.2, "kinetic_energy_and_motion": "C 78%, O 22%; bends CO₃ groups"}, {"frequency_cm-1": 851, "symmetry": "B1g", "allowed_in": "Raman", "gruneisen_parameter": -0.02, "slope_cm-1_per_GPa": -0.2, "kinetic_energy_and_motion": "C 78%, O 22%; bends CO₃ groups"}, {"frequency_cm-1": 855, "symmetry": "B2g", "allowed_in": "Raman", "gruneisen_parameter": -0.02, "slope_cm-1_per_GPa": -0.2, "kinetic_energy_and_motion": "C 78%, O 22%; bends CO₃ groups"}, {"frequency_cm-1": 855, "symmetry": "Au", "allowed_in": "neither Raman nor infrared", "gruneisen_parameter": -0.01, "slope_cm-1_per_GPa": -0.2, "kinetic_energy_and_motion": "C 77%, O 23%; bends CO₃ groups"}, {"frequency_cm-1": 1089, "symmetry": "B3u", "allowed_in": "infrared", "gruneisen_parameter": 0.27, "slope_cm-1_per_GPa": 3.9, "kinetic_energy_and_motion": "O 99%; stretches C–O symmetrically"}, {"frequency_cm-1": 1090, "symmetry": "B1g", "allowed_in": "Raman", "gruneisen_parameter": 0.27, "slope_cm-1_per_GPa": 4.0, "kinetic_energy_and_motion": "O 99%; stretches C–O symmetrically"}, {"frequency_cm-1": 1091, "symmetry": "B1u", "allowed_in": "infrared", "gruneisen_parameter": 0.27, "slope_cm-1_per_GPa": 4.0, "kinetic_energy_and_motion": "O 99%; stretches C–O symmetrically"}, {"frequency_cm-1": 1091, "symmetry": "B3g", "allowed_in": "Raman", "gruneisen_parameter": 0.27, "slope_cm-1_per_GPa": 4.0, "kinetic_energy_and_motion": "O 99%; stretches C–O symmetrically"}, {"frequency_cm-1": 1091, "symmetry": "Au", "allowed_in": "neither Raman nor infrared", "gruneisen_parameter": 0.27, "slope_cm-1_per_GPa": 4.0, "kinetic_energy_and_motion": "O 99%; stretches C–O symmetrically"}, {"frequency_cm-1": 1092, "symmetry": "B2g", "allowed_in": "Raman", "gruneisen_parameter": 0.27, "slope_cm-1_per_GPa": 4.0, "kinetic_energy_and_motion": "O 99%; stretches C–O symmetrically"}, {"frequency_cm-1": 1092, "symmetry": "B2u", "allowed_in": "infrared", "gruneisen_parameter": 0.27, "slope_cm-1_per_GPa": 4.0, "kinetic_energy_and_motion": "O 99%; stretches C–O symmetrically"}, {"frequency_cm-1": 1093, "symmetry": "Ag", "allowed_in": "Raman", "gruneisen_parameter": 0.27, "slope_cm-1_per_GPa": 4.0, "kinetic_energy_and_motion": "O 99%; stretches C–O symmetrically"}, {"frequency_cm-1": 1386, "symmetry": "Au", "allowed_in": "neither Raman nor infrared", "gruneisen_parameter": 0.27, "slope_cm-1_per_GPa": 5.0, "kinetic_energy_and_motion": "C 73%, O 27%; stretches C–O antisymmetrically"}, {"frequency_cm-1": 1395, "symmetry": "B2g", "allowed_in": "Raman", "gruneisen_parameter": 0.28, "slope_cm-1_per_GPa": 5.3, "kinetic_energy_and_motion": "C 73%, O 27%; stretches C–O antisymmetrically"}, {"frequency_cm-1": 1396, "symmetry": "Ag", "allowed_in": "Raman", "gruneisen_parameter": 0.29, "slope_cm-1_per_GPa": 5.5, "kinetic_energy_and_motion": "C 73%, O 27%; stretches C–O antisymmetrically"}, {"frequency_cm-1": 1406, "symmetry": "B2u", "allowed_in": "infrared", "gruneisen_parameter": 0.27, "slope_cm-1_per_GPa": 5.1, "kinetic_energy_and_motion": "C 73%, O 27%; stretches C–O antisymmetrically"}, {"frequency_cm-1": 1410, "symmetry": "B3u", "allowed_in": "infrared", "gruneisen_parameter": 0.27, "slope_cm-1_per_GPa": 5.1, "kinetic_energy_and_motion": "C 73%, O 27%; stretches C–O antisymmetrically"}, {"frequency_cm-1": 1425, "symmetry": "B1u", "allowed_in": "infrared", "gruneisen_parameter": 0.29, "slope_cm-1_per_GPa": 5.6, "kinetic_energy_and_motion": "C 72%, O 27%; stretches C–O antisymmetrically"}, {"frequency_cm-1": 1426, "symmetry": "B1g", "allowed_in": "Raman", "gruneisen_parameter": 0.26, "slope_cm-1_per_GPa": 5.0, "kinetic_energy_and_motion": "C 72%, O 28%; stretches C–O antisymmetrically"}, {"frequency_cm-1": 1474, "symmetry": "B3g", "allowed_in": "Raman", "gruneisen_parameter": 0.25, "slope_cm-1_per_GPa": 5.0, "kinetic_energy_and_motion": "C 72%, O 28%; stretches C–O antisymmetrically"}, {"frequency_cm-1": 1485, "symmetry": "B1u", "allowed_in": "infrared", "gruneisen_parameter": 0.32, "slope_cm-1_per_GPa": 6.4, "kinetic_energy_and_motion": "C 73%, O 27%; stretches C–O antisymmetrically"}, {"frequency_cm-1": 1499, "symmetry": "Ag", "allowed_in": "Raman", "gruneisen_parameter": 0.31, "slope_cm-1_per_GPa": 6.2, "kinetic_energy_and_motion": "C 73%, O 27%; stretches C–O antisymmetrically"}, {"frequency_cm-1": 1502, "symmetry": "B2u", "allowed_in": "infrared", "gruneisen_parameter": 0.33, "slope_cm-1_per_GPa": 6.8, "kinetic_energy_and_motion": "C 73%, O 27%; stretches C–O antisymmetrically"}, {"frequency_cm-1": 1506, "symmetry": "B3g", "allowed_in": "Raman", "gruneisen_parameter": 0.35, "slope_cm-1_per_GPa": 7.2, "kinetic_energy_and_motion": "C 72%, O 28%; stretches C–O antisymmetrically"}, {"frequency_cm-1": 1517, "symmetry": "B3u", "allowed_in": "infrared", "gruneisen_parameter": 0.3, "slope_cm-1_per_GPa": 6.1, "kinetic_energy_and_motion": "C 73%, O 27%; stretches C–O antisymmetrically"}, {"frequency_cm-1": 1531, "symmetry": "B1g", "allowed_in": "Raman", "gruneisen_parameter": 0.3, "slope_cm-1_per_GPa": 6.3, "kinetic_energy_and_motion": "C 73%, O 27%; stretches C–O antisymmetrically"}, {"frequency_cm-1": 1557, "symmetry": "Au", "allowed_in": "neither Raman nor infrared", "gruneisen_parameter": 0.29, "slope_cm-1_per_GPa": 6.1, "kinetic_energy_and_motion": "C 72%, O 28%; stretches C–O antisymmetrically"}, {"frequency_cm-1": 1587, "symmetry": "B2g", "allowed_in": "Raman", "gruneisen_parameter": 0.3, "slope_cm-1_per_GPa": 6.4, "kinetic_energy_and_motion": "C 72%, O 28%; stretches C–O antisymmetrically"}], "bulk_modulus_GPa": 74, "percent_change_of_axes_for_1_percent_of_volume": {"a": 0.3, "b": 0.52, "c": 0.19}}, "structure": {"cell": {"a": 9.467, "b": 6.96, "c": 11.805}, "sites": [["Ba", "8d", 0.1203, 0.2382, 0.0711], ["Y", "4c", 0, 0.7726, 0.25], ["C", "8d", 0.1943, 0.4795, 0.3204], ["O", "8d", 0.0894, 0.4797, 0.8862], ["O", "8d", 0.1876, 0.4562, 0.7176], ["O", "8d", 0.202, 0.1197, 0.8552], ["F", "4c", 0, 0.1003, 0.25], ["F", "8d", 0.0941, 0.1504, 0.578]], "relaxed_in": "r²SCAN", "starting_structure": "a measured one from the Crystallography Open Database"}, "ground_state": {"method": "r²SCAN", "program": "dft", "energy_above_hull_meV_per_atom": 0, "magnetic_order": "none"}, "notes_on_the_results": {"notes": ["A separate calculation of its harmonic spectrum, by frozen waves, found no imaginary mode at its own wavevectors."]}, "run_times": {"this_property": ["r²SCAN relaxation in a fixed cell, 6 runs (56 atoms, 48 k-points): from 27 s (3 steps) to 49 s (5 steps) on 16 vCPUs (AMD EPYC), summing to 4.1 min.", "r²SCAN DFPT Γ-point phonons with their ground state, 3 runs (56 atoms, 12 k-points): 87 s to 2.5 min each on 16 vCPUs, summing to 5.7 min.", "Together these used 2.6 vCPU-hours."]}}